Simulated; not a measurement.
{"property": "binding energies and charge levels of a defect pair", "host": "bulk hexagonal BN", "formula": "BN", "space_group": "P6_3/mmc", "defect": "Al on a site of B next to N on a site of B", "symbol": "Al_B–N_B", "method": "The defects' values and the gaps are calculated by DFT, and not measured. The main ones are the hybrid HSE06's, with PBE0's and r²SCAN's beside them where those were obtained. The program is the DFT code, a plane-wave PAW code, at 420 eV, with one mean-value k-point in each supercell. In every functional the cell is held at the measured lattice, and the host's sites and the distances between them are r²SCAN's. At each charge r²SCAN relaxed many starts in the small cell (sites, bonds made or broken, spins and random moves), and the best of those in the main cell. HSE06 then relaxed the best few at the charges that might be stable, with further starts where a carrier might settle on one atom. PBE0, whose gap is wider, relaxed HSE06's lowest states again. Charged cells have Kumagai and Oba's correction (Phys. Rev. B 89, 195205), by our own code, with the static permittivity. Band edges are the perfect crystal's in the same functional, a hybrid's from a coarse mesh plus r²SCAN's change to a fine one, and they aren't shifted to the measured gap. As a check of the size, r²SCAN's lowest structures were relaxed again in the large cell. There is no spin–orbit coupling, dispersion term or vibrational energy. Each run's spin is collinear and fixed. Open shells with no net spin were tried only on dangling bonds in a covalent crystal, or where some moments had turned over by themselves. Holes on separate anions were mostly tried only with parallel spins, so their net spin is undecided.", "known_error": "Against 60 measured levels of pairs, most of them in Si and none a deep one in an oxide, this method's HSE06 missed by 0.09 eV on average and by at most 0.42, so close levels or spins may be in the wrong order, and 14 of the 60 came out metastable or at or beyond a band's edge. Against 18 measured binding energies HSE06 missed by 0.21 eV on average and by at most 0.74, nearly always binding too strongly. Other functionals' values weren't checked against measurements. Levels in wide-gap oxides and nitrides are probably less sure, since they move with the share of exact exchange. The large cell moved about 95% of r²SCAN's levels and bindings by 0.09 eV or less, though it tends to move a layered host's further. Searching 61 defects again, with three times the random moves, found a lower state in HSE06 for 5 of them, by 0.2 to 0.5 eV, and at 7 of 183 stable charges.", "definitions": "The two parts are nearest neighbours of their kinds of site, and an interstitial lies beside its partner or on an atom beside it. A binding energy is the separate parts' energy less the pair's, so it's positive where they attract. At a fixed charge the parts share it in the cheapest way that their counted states allow, which may leave a hole (h⁺) or an electron (e⁻) to the crystal. At a given Fermi level each has its own stable charge, and electrons come and go at that level. A neutral defect is the lowest of its neutral state and its charged ones with their carriers given to the crystal, at the band's edge or self-trapped. Each charge has the lowest sites, shape and spin that were found for it, so a level may join states on unlike sites. Levels are thermodynamic. Stable charges, structures and unlabelled values are HSE06's. A level at or just beyond an edge is of a localised state, and may lie inside the real gap, above all where HSE06's is too narrow. Another functional's values are for the same charges, from its own valence band, and may lie outside its own gap. They're left out where no such state was obtained in it, or its lowest isn't counted. A state isn't counted if a carrier has over 30% of its weight spread on the far half of the atoms, so shallow, hydrogen-like levels are missing, and such a donor or acceptor shows as charged across the gap. Nor is one in which the host breaks down at an extreme charge, by joining its anions with more holes than the parts bring or by further atoms leaving their sites, though most that have a milder charge's shape do count, as do most pairs with v_O at +2. Such states weren't searched in full. A state's energy is its cell's less the perfect cell's, with its electrons exchanged at the valence band's top and no reservoir for its atoms. Its nearest atoms are in Å from its middle. An atom's moment is the spin in its share of the cell, which can be a neighbour's dangling bond's. A small v is a vacancy.", "notes_with_values_in_HSE06_unless_they_name_another_method": ["Some of these results are doubtful; see the notes after them."], "band_gap_eV": {"HSE06": 5.55, "PBE0": 6.3, "r2SCAN": 4.79}, "binding_energies": {"at_fixed_charge": [{"reaction": "Al_B(0) + N_B(+2) → Al_B–N_B(+2)", "binding_eV": {"HSE06": 0.94, "PBE0": 0.95, "r2SCAN": 0.9, "r2SCAN_in_the_large_cell": 0.99}}, {"reaction": "Al_B(0) + N_B(+1) → Al_B–N_B(+1)", "binding_eV": {"HSE06": 0.53, "PBE0": 0.53, "r2SCAN": 0.53, "r2SCAN_in_the_large_cell": 0.58}}, {"reaction": "Al_B(0) + N_B(0) → Al_B–N_B(0)", "binding_eV": {"HSE06": 0.26, "PBE0": 0.25, "r2SCAN": 0.25, "r2SCAN_in_the_large_cell": 0.24}}, {"reaction": "Al_B(-2) + N_B(0) → Al_B–N_B(-2)", "doubt": "Undecided, since in HSE06 it would move by +1.6 eV with the rearranged states that aren't counted.", "binding_eV": {"HSE06": 0.86, "PBE0": 0.86, "r2SCAN": 1.19, "r2SCAN_in_the_large_cell": 0.99}}], "by_fermi_level_in_HSE06": [{"fermi_level": "the valence band's top", "reaction": "Al_B(0) + N_B(+2) → Al_B–N_B(+2)", "binding_eV": {"HSE06": 0.94}}, {"fermi_level": "mid-gap", "reaction": "Al_B(0) + N_B(0) → Al_B–N_B(0)", "binding_eV": {"HSE06": 0.26}}, {"fermi_level": "the conduction band's bottom", "reaction": "Al_B(-2) + N_B(-1) → Al_B–N_B(-2) + e⁻", "doubt": "Undecided, since in HSE06 it would move by +1.5 eV with the rearranged states that aren't counted.", "binding_eV": {"HSE06": 0.53}}], "between_neutral_defects_in_HSE06": {"binding_eV": {"HSE06": 0.26}, "with_their_carriers_in_the_crystal": []}}, "stable_charges_in_HSE06": [2, 1, 0, -2], "charge_transition_levels": [{"transition": "(+2/+1)", "above_valence_band_eV": {"HSE06": 0.64, "PBE0": 1.0, "r2SCAN": 0.26, "r2SCAN_in_the_large_cell": 0.15}, "below_conduction_band_in_HSE06_eV": 4.91}, {"transition": "(+1/0)", "above_valence_band_eV": {"HSE06": 2.26, "PBE0": 2.63, "r2SCAN": 1.73, "r2SCAN_in_the_large_cell": 1.72}, "below_conduction_band_in_HSE06_eV": 3.29}, {"transition": "(0/-2)", "above_valence_band_eV": {"HSE06": 4.87, "PBE0": 5.25, "r2SCAN": 4.12, "r2SCAN_in_the_large_cell": 4.2}, "below_conduction_band_in_HSE06_eV": 0.68}], "levels_of_metastable_charges_between": [{"transition": "(0/-1)", "above_valence_band_eV": {"HSE06": 5.13, "r2SCAN": 4.48}, "below_conduction_band_in_HSE06_eV": 0.43}, {"transition": "(-1/-2)", "above_valence_band_eV": {"HSE06": 4.62, "r2SCAN": 3.76}, "below_conduction_band_in_HSE06_eV": 0.93}], "parts_alone": {"Al_B": {"stable_charges_in_HSE06": [0, -2], "charge_transition_levels": [{"transition": "(0/-2)", "above_valence_band_eV": {"HSE06": 5.18, "PBE0": 5.55, "r2SCAN": 4.59, "r2SCAN_in_the_large_cell": 4.57}, "below_conduction_band_in_HSE06_eV": 0.38}], "levels_of_metastable_charges_between": [{"transition": "(0/-1)", "above_valence_band_eV": {"HSE06": 5.2, "PBE0": 5.58, "r2SCAN": 4.56, "r2SCAN_in_the_large_cell": 4.53}, "below_conduction_band_in_HSE06_eV": 0.35}, {"transition": "(-1/-2)", "above_valence_band_eV": {"HSE06": 5.15, "PBE0": 5.53, "r2SCAN": 4.61, "r2SCAN_in_the_large_cell": 4.62}, "below_conduction_band_in_HSE06_eV": 0.4}]}, "N_B": {"stable_charges_in_HSE06": [2, 1, 0, -1], "charge_transition_levels": [{"transition": "(+2/+1)", "above_valence_band_eV": {"HSE06": 0.23, "PBE0": 0.58, "r2SCAN": -0.11, "r2SCAN_in_the_large_cell": -0.26}, "below_conduction_band_in_HSE06_eV": 5.32}, {"transition": "(+1/0)", "above_valence_band_eV": {"HSE06": 1.98, "PBE0": 2.35, "r2SCAN": 1.45, "r2SCAN_in_the_large_cell": 1.38}, "below_conduction_band_in_HSE06_eV": 3.57}, {"transition": "(0/-1)", "above_valence_band_eV": {"HSE06": 5.22, "PBE0": 5.6, "r2SCAN": 4.44, "r2SCAN_in_the_large_cell": 4.45}, "below_conduction_band_in_HSE06_eV": 0.33}]}}, "states": [{"method": "HSE06", "charge": 2, "stable_for_fermi_levels_eV": [0.0, 0.64], "net_spin_μB": 0, "structure": "One N lies on a 3-fold site of B, with 3 N at 1.29 to 1.35 Å. One Al lies between the sites, with 4 N at 1.74 to 2.00 Å. A 3-fold site of B is empty, 2.58 Å from the N and 1.03 Å from the Al. Those two atoms are 2.78 Å apart.", "energy_eV": {"HSE06": -603.423}, "of_which_Kumagai_Oba_correction_eV": 1.414, "nearest_atoms": ["N 0.89 -1.49 0.27", "Al -0.46 0.76 -0.65", "N 0.94 -0.21 0.11", "N 2.04 -2.16 0.40", "N -0.30 -2.13 0.29", "N -1.80 -0.05 0.12", "N -0.42 2.34 0.08", "N -0.43 0.73 -2.65"]}, {"method": "HSE06", "charge": 1, "stable_for_fermi_levels_eV": [0.64, 2.26], "net_spin_μB": 1, "structure": "One N lies on a 3-fold site of B, with 3 N at 1.34 to 1.40 Å. One Al lies between the sites, with 4 N at 1.74 to 2.04 Å. Those two atoms are 2.75 Å apart. Its largest moments, in μB, are 0.45 on N, 0.15 on N and 0.10 on N.", "energy_eV": {"HSE06": -602.787}, "of_which_Kumagai_Oba_correction_eV": 0.395, "nearest_atoms": ["N 0.66 -1.11 0.48", "Al -0.66 1.11 -0.48", "N 0.72 0.21 0.26", "N 1.84 -1.81 0.51", "N -0.58 -1.77 0.45", "N -2.04 0.31 0.22", "N -0.65 2.72 0.18"]}, {"method": "HSE06", "charge": 0, "stable_for_fermi_levels_eV": [2.26, 4.87], "net_spin_μB": 0, "structure": "One N lies 0.34 Å from a 3-fold site of B, with 3 N at 1.41 to 1.48 Å. One Al lies 0.94 Å from a 3-fold site of B, with 4 N at 1.75 to 2.10 Å. Those two atoms are 2.79 Å apart.", "energy_eV": {"HSE06": -600.528}, "of_which_Kumagai_Oba_correction_eV": 0, "nearest_atoms": ["N 0.64 -1.07 0.63", "Al -0.64 1.07 -0.63", "N 0.74 0.22 0.05", "N 1.84 -1.80 0.29", "N -0.61 -1.76 0.24", "N -2.06 0.31 0.05", "N -0.66 2.73 -0.08"], "next_state_found": {"method": "HSE06", "higher_by_eV": {"HSE06": 0.11}, "net_spin_μB": 0, "structure": "One Al lies 0.97 Å from a 3-fold site of B, with 4 N at 1.75 to 2.09 Å. One N lies 0.51 Å from a 3-fold site of B, with 3 N at 1.41 to 1.50 Å. Those two atoms are 2.65 Å apart."}}, {"method": "HSE06", "charge": -1, "stable_for_fermi_levels_eV": null, "net_spin_μB": 1, "structure": "One N lies 0.36 Å from a 3-fold site of B, with 3 N at 1.42 to 1.48 Å. One Al lies 0.94 Å from a 3-fold site of B, with 3 N at 1.80 Å. Those two atoms are 2.77 Å apart. Its largest moments, in μB, are 0.32 on B and 0.25 on Al.", "energy_eV": {"HSE06": -595.402}, "of_which_Kumagai_Oba_correction_eV": 0.261}, {"method": "HSE06", "charge": -2, "stable_for_fermi_levels_eV": [4.87, 5.55], "net_spin_μB": 0, "structure": "One N lies between the sites, with 1 N at 1.25 Å, 1 B at 1.57 Å and 1 Al at 1.88 Å. One Al lies 0.68 Å from a 3-fold site of B, with 5 N at 1.74 to 2.15 Å and 1 B at 2.26 Å. A 3-fold site of B is empty, 2.10 Å from the N and 1.89 Å from the Al. Those two atoms are 1.88 Å apart.", "energy_eV": {"HSE06": -590.779}, "of_which_Kumagai_Oba_correction_eV": 1.148, "nearest_atoms": ["N -0.41 -0.08 -1.09", "Al -0.16 -0.83 0.61", "N -0.86 0.66 -0.20", "N 1.80 0.02 0.85", "B -0.65 0.14 -2.63", "N 0.41 2.47 0.36", "N 0.83 -2.14 1.19", "N -1.89 -1.81 0.61"], "next_state_found": {"method": "HSE06", "higher_by_eV": {"HSE06": 0.13}, "net_spin_μB": 0, "structure": "One N lies between the sites, with 1 N at 1.24 Å, 1 B at 1.58 Å and 1 Al at 1.89 Å. One Al lies 0.60 Å from a 3-fold site of B, with 5 N at 1.74 to 2.23 Å. A 3-fold site of B is empty, 2.13 Å from the N and 1.96 Å from the Al. Those two atoms are 1.89 Å apart."}}], "search": {"charges_tried": [-4, -3, -2, -1, 0, 1, 2, 3, 4], "r2SCAN_relaxations_in_the_small_cell": 293, "r2SCAN_relaxations_in_the_main_cell": 32, "HSE06_relaxations": 19}, "host_crystal": {"lattice": "measured (Wyckoff, Crystal Structures, volume 1, 1963), with the atoms relaxed in r²SCAN", "primitive_cell_Å": ["2.5040 0.0000 0.0000", "-1.2520 2.1685 0.0000", "0.0000 0.0000 6.6610"], "atoms_Å": ["B 0.0000 1.4457 1.6652", "B 1.2520 0.7228 4.9958", "N 0.0000 1.4457 4.9958", "N 1.2520 0.7228 1.6652"], "static_permittivity_in_r2SCAN_xx_yy_zz": [6.2, 6.2, 3.1], "supercells": {"small": {"atoms": 96, "nearest_image_Å": 10}, "main": {"atoms": 168, "nearest_image_Å": 12.8, "matrix": [[-2, 3, -1], [-2, 3, 1], [5, 3, -1]], "k_point": [0.23, 0.27, 0.25]}, "large": {"atoms": 344, "nearest_image_Å": 15.9}}}, "notes_on_the_results": {"notes_with_values_in_HSE06_unless_they_name_another_method": ["Al_B–N_B(-2) has more electrons than such parts usually hold, near the conduction band, so some may be the host's own.", "Al_B–N_B(-4) has a state in which atoms of the host have left their sites to take the further electrons, which isn't counted. It would lie under the more positive charges for a Fermi level above 4.87 eV.", "Al_B–N_B(-3) has a state in which atoms of the host have left their sites to take the further electrons, which isn't counted. It would lie under the more positive charges for a Fermi level above 4.80 eV.", "Al_B–N_B(-2) has a state in which atoms of the host have left their sites to take the further electrons, which isn't counted. It would lie under the more positive charges for a Fermi level above 3.97 eV. The state that is given lies 1.81 eV above it.", "Al_B–N_B(-1) has a state in which atoms of the host have left their sites to take the further electrons, which isn't counted. It would lie under the more positive charges for a Fermi level above 3.85 eV.", "Al_B(-2) has more electrons than such parts usually hold, near the conduction band, so some may be the host's own.", "N_B(+2) moves, in r²SCAN, by +0.20 eV in the large cell, so its energy isn't converged with the size.", "N_B(-2) has a state in which atoms of the host have left their sites to take the further electrons, which isn't counted. It would lie under the more positive charges for a Fermi level above 5.09 eV.", "N_B(-1) has a state in which atoms of the host have left their sites to take the further electrons, which isn't counted. It would lie under the more positive charges for a Fermi level above 4.90 eV. The state that is given lies 0.33 eV above it."]}, "run_times": ["search of many r²SCAN relaxations, four at a time, in the small cell, 12 runs (96 atoms): 144 to 1,171 s each on 16 vCPUs (AMD EPYC).", "r²SCAN relaxation, in the main cell, 33 runs: 36 to 167 s each on 8 vCPUs (AMD EPYC).", "HSE06 band edges, in the primitive cell (4 atoms): 6 s on 32 vCPUs (AMD EPYC).", "r²SCAN band edges, in the primitive cell, 2 runs (4 atoms): 7 s each on 32 vCPUs (AMD EPYC).", "HSE06 relaxation, in the main cell, 20 runs: 5 to 21 s each on one H100.", "r²SCAN relaxation, in the large cell, 5 runs: 4 to 8 s each on one H100.", "PBE0 relaxation, in the main cell, 5 runs: 5 to 7 s each on one H100.", "PBE0 band edges, in the primitive cell (4 atoms): 7 s on 32 vCPUs (AMD EPYC)."]}